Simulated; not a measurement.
{"formula": "AlN", "crystal": "AlN", "space_group": "P6_3mc", "property": "how much a point defect lowers the lattice thermal conductivity", "of": {"defect": "Pt between the atoms", "charge": 0, "unpaired_electrons": 0, "masses_amu": {"Pt": 195.1}, "1e20_per_cm3_as_percent_of_the_atoms": 0.1}, "series": ["Defects between the atoms in AlN, at a charge of 0, as scatterers of heat", "Pt between the atoms in AlN, at each charge, as a scatterer of heat", "Pt between the atoms in different crystals, at a charge of 0, as a scatterer of heat"], "method": {"programs": "VASP 6.6.1 for the forces, phono3py 4.13 for three-phonon scattering and the Boltzmann equation, FourPhonon 1.3 for four-phonon scattering, and our own scripts for the sum over the three lowest branches, isotope scattering (by Tamura's formula), relaxations, force constants and T-matrix", "steps": ["The defect's spin and starting structure were taken from a separate search of ours in VASP, among several structures. By that search's energies in r²SCAN, set against HSE06's band edges, this is its stable charge for Fermi levels from 1.95 to 5.23 eV above the valence-band top, in a gap of 5.6 eV.", "It was relaxed in r²SCAN in supercells of 72 and 192 sites, and from r²SCAN's structure in HSE06 and in PBEsol in 72, each at that method's own lattice constants. Since one k-point can distort a defect in the small supercell, r²SCAN relaxed it there with 3 symmetric ones, and the force that one alone then leaves was taken out of the other two methods' relaxations. Its distances and stretching constants are given for the large supercell in r²SCAN, and for the small one in the other two.", "In each of those, force constants were calculated for the guest and its first neighbours, and for any far-moved or spin-bearing atoms and their neighbours, by moves of ±0.02 Å, with symmetry used for equivalent atoms. In r²SCAN's small supercell that was done for the nearest 17 atoms, out to about the second neighbours, and every method takes the outer ones' part from there. HSE06 and PBEsol take the change from the small supercell to the large one from r²SCAN. Further out, to about 9 Å, the change in the force constants comes from the defect's strain and the pure crystal's third-order constants.", "Each phonon's rate of scattering is the T-matrix's, which holds to all orders for one defect in an endless crystal (after Mingo and others, 2010). It's averaged over the defect's orientations, multiplied by the concentration, and added to the phonon's other rates. A rate that is given for a frequency is a weighted mean over the phonons within about 12% of it, each scaled to it as the fourth power (or within about 20% and as the square, for the pure crystal's). So near a sharp resonance it can be far from the rate at that very frequency. Mass and bonds interfere, so their separate parts don't add up to the whole. A resonance here is a frequency at which one scattering channel's phase shift rises through an odd multiple of π/2, where that channel scatters as strongly as it can. It may be sharp or very broad, and is counted only if the shift goes on by at least 0.1π before it falls back. The shifts are found with the crystal's spectrum smoothed over about 0.2% of its highest frequency, so a resonance that needs a sharper feature of that spectrum, such as a flat band's edge, isn't counted. In 200 tests on coarser grids of frequencies and wavevectors, 96% gave the same result within 3%. In the others the lowest resonance moved by up to 60%, or was found on only one grid.", "The pure crystal was relaxed in each method, at 0 K and with no thermal expansion. HSE06's was relaxed in r²SCAN with the hybrid's change in the forces and stress added, as found in a supercell of 72 atoms.", "Its harmonic force constants come from moving each atom by ±0.02 Å, in r²SCAN in a supercell of 192 atoms. HSE06's and PBEsol's are those, plus the method's own difference from r²SCAN in 72 atoms. Each supercell has one k-point, away from Γ, and a cutoff of 420 eV. The dipoles' long-range part has VASP's Born charges in PBEsol, and the electronic permittivity in r²SCAN from our DFT code. It's multiplied by 1.01 in HSE06 and 0.92 in PBEsol, as fitted to their distant force constants.", "Its third- and fourth-order constants were fitted to the forces in small, randomly shaken supercells, in r²SCAN and in PBEsol. HSE06 has no fit of its own. It takes r²SCAN's, with the third order multiplied by 0.99, the ratio of the two methods' cubic forces in one shaken supercell.", "The conductivity is the lattice's alone, with three-phonon, four-phonon and natural isotope scattering, and is a mean over directions unless one is named. Relaxation times were summed over a mesh of 10,625 wavevectors, except in the three lowest branches, which our own script summed over 6,000 distinct ones that crowd towards Γ. There the three- and four-phonon rates are interpolated, with the three-phonon ones near Γ calculated on meshes two and four times as fine. For longer waves than were calculated, both are taken to fall as the square of the frequency. What the full solution of the Boltzmann equation adds to the relaxation times' result was taken from a mesh of 2,025 wavevectors, and the tunnelling between branches was added."], "known_error": "This method missed our pass mark against measurements at 300 K. For 11 impurities that give few free carriers, r²SCAN's added thermal resistivity is typically off by a factor of 1.6, either way, where the mark was 1.5. The worst three are off by 2.5 to 3, and the conductivity itself typically by 22%. Of 21 pairs of their samples that differ clearly, 15 are in the right order. A twelfth impurity gave no result. No interstitial is in that check. The change in the force constants is cut off beyond the nearest atoms, in every method alike. Against r²SCAN's own forces for a frozen sound wave, on ten dopants, that put the bonds' part of the scattering off by about 10% in the middle of the acoustic band, and by a typical factor of 1.5 (2.7 at worst) at the lowest frequencies tested, either way. Against published calculations of 12 defects, r²SCAN's added resistivity is within 40% for nine. For three shallow dopants it's about two to four times smaller than theirs, which we haven't explained."}, "results": {"r²SCAN": {"mean_conductivity_at_300_K_W_per_m_K": {"pure": 339, "1e17 per cm³": 335, "1e18 per cm³": 308, "1e19 per cm³": 214, "1e20 per cm³": 76.0, "1e21 per cm³": 17.4}, "defects_per_cm3_that_lower_it_by": {"a tenth": 1.1e+18, "half": 2e+19}, "with_1e20_defects_per_cm3": {"fall_at_300_K_percent": 78, "added_thermal_resistivity_at_300_K_m_K_per_kW": 10, "conductivity_at_300_K_with_part_of_the_scattering_W_per_m_K": {"the change of the bonds alone, as if the guest had no mass": 138}, "other_conductivities_W_per_m_K": {"across c, at 300 K": {"pure": 347, "with_defects": 74.9}, "along c, at 300 K": {"pure": 324, "with_defects": 78.1}, "at 200 K": {"pure": 724, "with_defects": 87.7}, "at 400 K": {"pure": 219, "with_defects": 67.0}, "at 600 K": {"pure": 129, "with_defects": 53.8}, "with boundaries that limit free paths to 20 nm, at 300 K": {"pure": 36.8, "with_defects": 24.2}, "with boundaries that limit free paths to 100 nm, at 300 K": {"pure": 103, "with_defects": 43.0}, "with boundaries that limit free paths to 1000 nm, at 300 K": {"pure": 227, "with_defects": 57.2}}, "below_which_half_of_the_heat_is_carried_by_relaxation_times_at_300_K": {"frequency_THz": {"pure": 5.4}, "free_path_nm": {"pure": 280}}, "mean_scattering_rates_of_phonons_at_300_K_per_ns": {"2 THz": {"by_the_defects": 37, "by_their_bonds_alone": 0.76, "in_the_pure_crystal": 3.2}, "3 THz": {"by_the_defects": 150, "by_their_bonds_alone": 4.7, "in_the_pure_crystal": 7.0}, "4 THz": {"by_the_defects": 210, "by_their_bonds_alone": 21, "in_the_pure_crystal": 13}, "6 THz": {"by_the_defects": 160, "by_their_bonds_alone": 180, "in_the_pure_crystal": 32}, "8 THz": {"by_the_defects": 170, "by_their_bonds_alone": 170, "in_the_pure_crystal": 63}, "12 THz": {"by_the_defects": 210, "by_their_bonds_alone": 200, "in_the_pure_crystal": 150}}}, "lowest_resonance": {"frequency_THz": 1.7}, "the_guest's_neighbours": [{"to": "1 N", "distance_Å": 1.98, "stretching_constant_eV_per_Å2": 19.1}, {"to": "1 N", "distance_Å": 2.09, "stretching_constant_eV_per_Å2": 12.8}, {"to": "1 Al", "distance_Å": 2.19, "stretching_constant_eV_per_Å2": 17.5}, {"to": "1 Al", "distance_Å": 2.3, "stretching_constant_eV_per_Å2": 11.8}], "principal_stiffnesses_against_moving_that_atom_alone_eV_per_Å2": {"Pt": [5.0, 17.7, 46.1]}}, "HSE06": {"mean_conductivity_at_300_K_W_per_m_K": {"pure": 334, "1e17 per cm³": 330, "1e18 per cm³": 305, "1e19 per cm³": 213, "1e20 per cm³": 75.5, "1e21 per cm³": 17.2}, "defects_per_cm3_that_lower_it_by": {"a tenth": 1.2e+18, "half": 2.1e+19}, "with_1e20_defects_per_cm3": {"fall_at_300_K_percent": 77, "added_thermal_resistivity_at_300_K_m_K_per_kW": 10, "conductivity_at_300_K_with_part_of_the_scattering_W_per_m_K": {"the change of the bonds alone, as if the guest had no mass": 135}, "other_conductivities_W_per_m_K": {"across c, at 300 K": {"pure": 342, "with_defects": 74.4}, "along c, at 300 K": {"pure": 320, "with_defects": 77.8}, "at 200 K": {"pure": 712, "with_defects": 86.6}, "at 400 K": {"pure": 216, "with_defects": 66.8}, "at 600 K": {"pure": 127, "with_defects": 53.7}, "with boundaries that limit free paths to 20 nm, at 300 K": {"pure": 36.8, "with_defects": 24.2}, "with boundaries that limit free paths to 100 nm, at 300 K": {"pure": 102, "with_defects": 43.2}, "with boundaries that limit free paths to 1000 nm, at 300 K": {"pure": 224, "with_defects": 57.4}}, "below_which_half_of_the_heat_is_carried_by_relaxation_times_at_300_K": {"frequency_THz": {"pure": 5.3}, "free_path_nm": {"pure": 280}}, "mean_scattering_rates_of_phonons_at_300_K_per_ns": {"2 THz": {"by_the_defects": 27, "by_their_bonds_alone": 0.83, "in_the_pure_crystal": 3.3}, "3 THz": {"by_the_defects": 140, "by_their_bonds_alone": 5.3, "in_the_pure_crystal": 7.1}, "4 THz": {"by_the_defects": 200, "by_their_bonds_alone": 25, "in_the_pure_crystal": 14}, "6 THz": {"by_the_defects": 160, "by_their_bonds_alone": 180, "in_the_pure_crystal": 32}, "8 THz": {"by_the_defects": 170, "by_their_bonds_alone": 170, "in_the_pure_crystal": 65}, "12 THz": {"by_the_defects": 200, "by_their_bonds_alone": 200, "in_the_pure_crystal": 150}}}, "lowest_resonance": {"frequency_THz": 1.5}, "the_guest's_neighbours": [{"to": "1 N", "distance_Å": 1.97, "stretching_constant_eV_per_Å2": 19.7}, {"to": "1 N", "distance_Å": 2.08, "stretching_constant_eV_per_Å2": 12.8}, {"to": "1 Al", "distance_Å": 2.19, "stretching_constant_eV_per_Å2": 16.3}, {"to": "1 Al", "distance_Å": 2.3, "stretching_constant_eV_per_Å2": 11.4}], "principal_stiffnesses_against_moving_that_atom_alone_eV_per_Å2": {"Pt": [4.5, 17.7, 46.3]}}, "PBEsol": {"mean_conductivity_at_300_K_W_per_m_K": {"pure": 308, "1e17 per cm³": 304, "1e18 per cm³": 281, "1e19 per cm³": 198, "1e20 per cm³": 70.9, "1e21 per cm³": 16.2}, "defects_per_cm3_that_lower_it_by": {"a tenth": 1.2e+18, "half": 2.1e+19}, "with_1e20_defects_per_cm3": {"fall_at_300_K_percent": 77, "added_thermal_resistivity_at_300_K_m_K_per_kW": 11, "conductivity_at_300_K_with_part_of_the_scattering_W_per_m_K": {"the change of the bonds alone, as if the guest had no mass": 124}, "other_conductivities_W_per_m_K": {"across c, at 300 K": {"pure": 314, "with_defects": 69.6}, "along c, at 300 K": {"pure": 297, "with_defects": 73.4}, "at 200 K": {"pure": 644, "with_defects": 81.0}, "at 400 K": {"pure": 201, "with_defects": 62.5}, "at 600 K": {"pure": 118, "with_defects": 50.1}, "with boundaries that limit free paths to 20 nm, at 300 K": {"pure": 35.5, "with_defects": 23.3}, "with boundaries that limit free paths to 100 nm, at 300 K": {"pure": 97.6, "with_defects": 41.2}, "with boundaries that limit free paths to 1000 nm, at 300 K": {"pure": 211, "with_defects": 54.4}}, "below_which_half_of_the_heat_is_carried_by_relaxation_times_at_300_K": {"frequency_THz": {"pure": 5.2}, "free_path_nm": {"pure": 260}}, "mean_scattering_rates_of_phonons_at_300_K_per_ns": {"2 THz": {"by_the_defects": 38, "by_their_bonds_alone": 0.93, "in_the_pure_crystal": 3.7}, "3 THz": {"by_the_defects": 150, "by_their_bonds_alone": 6.1, "in_the_pure_crystal": 7.8}, "4 THz": {"by_the_defects": 170, "by_their_bonds_alone": 29, "in_the_pure_crystal": 15}, "6 THz": {"by_the_defects": 160, "by_their_bonds_alone": 180, "in_the_pure_crystal": 36}, "8 THz": {"by_the_defects": 180, "by_their_bonds_alone": 180, "in_the_pure_crystal": 70}, "12 THz": {"by_the_defects": 200, "by_their_bonds_alone": 200, "in_the_pure_crystal": 180}}}, "lowest_resonance": {"frequency_THz": 1.6}, "the_guest's_neighbours": [{"to": "1 N", "distance_Å": 1.98, "stretching_constant_eV_per_Å2": 18.6}, {"to": "1 N", "distance_Å": 2.09, "stretching_constant_eV_per_Å2": 11.7}, {"to": "1 Al", "distance_Å": 2.21, "stretching_constant_eV_per_Å2": 15.8}, {"to": "1 Al", "distance_Å": 2.31, "stretching_constant_eV_per_Å2": 11.1}], "principal_stiffnesses_against_moving_that_atom_alone_eV_per_Å2": {"Pt": [4.7, 16.8, 44.2]}}}, "agreement": "At 300 K, 1e20 of these defects per cm³ lower the mean conductivity by 78% in r²SCAN, 77% in HSE06 and 77% in PBEsol. So the methods agree closely on the added resistivity, whose largest value is 1.06 times the smallest. The lowest resonance is at 1.7 THz in r²SCAN, 1.5 THz in HSE06 and 1.6 THz in PBEsol.", "structure": {"host": {"cell_in_Å": {"r²SCAN": {"a": 3.105, "c": 4.976}, "HSE06": {"a": 3.104, "c": 4.975}, "PBEsol": {"a": 3.113, "c": 4.982}}, "sites_in_r²SCAN": [["Al", "2b", 0.3333, 0.6667, 0.0017], ["N", "2b", 0.3333, 0.6667, 0.3833]], "starting_structure": "a measured one from the Crystallography Open Database"}, "the_guest's_place_in_r²SCAN_as_fractions_of_the_cell": [0.442, 0.361, 0.683], "nearby_atoms_in_r²SCAN_in_Å_from_the_guest_with_x_along_a_and_y_in_the_plane_of_a_and_b": [["Pt", 0.0, 0.0, 0.0], ["N", 0.76, -0.08, 1.83], ["N", -0.87, 0.84, -1.7], ["Al", 0.96, -0.13, -1.96], ["Al", -0.96, 0.96, 1.85], ["Al", -2.37, -0.1, -0.88], ["N", -2.45, -0.05, 1.09], ["Al", 0.73, -1.93, 1.73], ["N", 0.81, -2.0, -1.73], ["Al", -0.79, 2.58, -0.87], ["Al", -0.77, -2.7, -0.9], ["N", -0.86, 2.68, 1.06], ["Al", 2.33, 0.85, 1.71], ["N", -0.82, -2.77, 1.02], ["N", 2.47, 0.88, -1.74], ["N", -2.37, -1.87, -1.51]]}, "notes": {"on all the methods": ["These values are for this defect alone, spread at random, with no clusters or precipitates. The higher concentrations may be far more than the crystal can dissolve.", "Spin–orbit coupling is left out.", "In r²SCAN, the added resistivity at 1e20 per cm³ changes by 2.4% without the finest mesh of wavevectors, by relaxation times, and by 2.9% if the second neighbours' own force constants come from the strain alone.", "The pure crystal's own force constants and scattering rates were calculated once beforehand, in 203 core-hours, which the runs below leave out."]}, "run_times": ["r²SCAN relaxation in VASP, 2 runs (73 to 193 atoms): 887 to 1,164 s each on 32 vCPUs (AMD EPYC, Intel Xeon).", "r²SCAN relaxation in VASP (73 atoms): 106 s on 16 vCPUs (AMD EPYC).", "r²SCAN force constants in VASP, 2 runs (73 atoms): 815 to 2,502 s each on 16 vCPUs (AMD EPYC, Intel Xeon).", "the change in the force constants, and the supercell's stability, 4 runs: 1 to 2 s each on 4 vCPUs (AMD EPYC, Intel Xeon).", "r²SCAN force constants in VASP, 6 runs (193 atoms): 1,320 to 2,975 s each on 32 vCPUs (AMD EPYC, Intel Xeon).", "the T-matrix, and the Boltzmann equation in phono3py, 3 runs: 197 to 246 s each on 16 vCPUs (AMD EPYC, Intel Xeon).", "the scattering's phase shifts, for any resonances, 3 runs: 56 to 58 s each on 16 vCPUs (AMD EPYC).", "HSE06 relaxation in VASP (73 atoms): 361 s on 16 vCPUs (Intel Xeon).", "HSE06 force constants in VASP, 3 runs (73 atoms): 602 to 2,493 s each on 16 vCPUs (AMD EPYC, Intel Xeon).", "PBEsol relaxation in VASP (73 atoms): 150 s on 16 vCPUs (AMD EPYC).", "PBEsol force constants in VASP (73 atoms): 1,150 s on 16 vCPUs (AMD EPYC)."]}